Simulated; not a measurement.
{"formula": "MnPdCuAu", "space_group": "I-4m2", "property": "magnetic ground state among collinear orders", "method": {"name": "r²SCAN", "program": "dft", "known_error": "On metals of V to Ni other than oxides and halides in our tests, it told rightly whether a magnet has a net moment or is an antiferromagnet in 82 of 96, made strong magnets' net moments 14% too large on average, and gave moments to 13 of 22 that have no magnetic order. Its competing phases and elements may have used any of our builds. Put on one zero, their energies agreed within 0.13 meV per atom in nine of ten, but about one magnetic run in fifty ended in another state."}, "notes": ["The moments are spins alone, and a site's is that within a sphere whose radius is about 0.4 of its atom's shortest bond.", "The values with spin–orbit coupling rest on a further run, with no atom moved and the spins started along c. All the others leave it out.", "Plain r²SCAN's moments in the antiferromagnetic metals that we tested were about right where the measured ones are large, but 1 to 2 μB too high where those are about 2 μB or less. Plain r²SCAN also gives moments, small or large, to many metals that have no magnetic order."], "caution": "Some of these results are doubtful; see the notes after them.", "structure": {"cell": {"a": 3.972, "c": 7.408}, "sites": [["Mn", "2a", 0, 0, 0], ["Pd", "2c", 0, 0.5, 0.25], ["Cu", "2b", 0, 0, 0.5], ["Au", "2d", 0, 0.5, 0.75]], "relaxed_in": "r²SCAN", "starting_structure": "a calculated one from the Alexandria database"}, "values": {"magnetic_order": "antiferromagnetic", "kind_of_order_is_decided_in_this_method": true, "net_moment_μB_per_formula_unit": 0.0, "site_moments_μB": {"Mn": [4.15, -4.15], "Cu": [0.09, -0.09]}, "with_spin_orbit": {"sizes_of_spin_moments_μB": {"Mn": 4.15}}, "without_it_on_the_same_k_points": {"sizes_of_spin_moments_μB": {"Mn": 4.15}}, "list_of_orders_from_another_structure_or_filling": [{"order": "the ground state's order (spins opposed in 2/3 of the Mn–Mn pairs at 4.37 Å and none at 6.18 Å)", "energy_meV_per_magnetic_atom": -4.4}, {"order": "parallel spins", "energy_meV_per_magnetic_atom": 0}, {"order": "spins opposed in half of the Mn–Mn pairs at 4.37 Å and all at 6.18 Å", "energy_meV_per_magnetic_atom": 23}, {"order": "spins opposed in 1/3 of the Mn–Mn pairs at 4.37 Å and 1/3 at 6.18 Å", "energy_meV_per_magnetic_atom": 36}]}, "ground_state": {"method": "r²SCAN", "program": "dft", "energy_above_hull_meV_per_atom": 0}, "notes_on_the_results": {"notes": ["By their coarse meshes of k-points, the list's energies can be several meV off.", "The runs in the list of orders had another structure, spin state or filling of the orbitals than the ground state, so their energies don't measure the coupling of its spins.", "The crystal's relaxation began in space group F-43m with 4 atoms in the primitive cell, and didn't keep that symmetry.", "Spins are parallel out to 3.97 Å, and opposed in all of the Mn–Mn pairs at 4.65 Å and in none at 5.62 Å. The spins form alternating (001) layers, 3.7 Å apart. In the usual cubic axes of the undistorted crystal, they are (100) layers.", "This is the lowest state found from five collinear starts. The list's distances and energies, per Mn, are from rougher runs with fewer k-points, on the structure to which parallel spins first relaxed. With the two compared states relaxed and with the full k-points, this state lies 45 meV per Mn below parallel spins. The list leaves out further states, from +41 up.", "This order ends lower than in the list, after a relaxation that strains the crystal by up to 18.1%.", "Parallel spins gain 175 meV per Mn by a distortion that changes the crystal's symmetry, to which an opposed order led, and the comparison allows for that."]}}